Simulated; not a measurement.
{"formula": "ZnFeO(PO4)", "space_group": "Cc", "property": "refractive index and optical absorption", "method": {"name": "r²SCAN+U by independent particles, moved to HSE06's gap, without excitons, local fields, phonons or spin–orbit coupling", "program": "dft", "known_error": "We have no test on magnets, and in our tests on 54 other crystals with direct gaps over 1.2 eV, it missed the refractive index measured below the gap by 3% on average."}, "notes": ["In a magnet one shift for all transitions is crude, and those within an ion's own shell, which colour many such crystals, are missing.", "The onsets share the error of HSE06's gap. In our tests on 44 magnetic insulators of 3d metals, HSE06 missed the measured gap, mostly an edge of absorption, by 0.7 eV on average, and was usually too wide.", "The remaining notes are on the crystal's structure and ground state.", "In our tests on oxides, the gap in r²SCAN with a U missed measured ones by 0.5 eV on average, and was about as often too wide as too narrow.", "r²SCAN+U can choose the wrong magnetic order, or give one to a crystal that really has none."], "structure": {"cell": {"a": 7.364, "b": 8.032, "c": 7.07, "beta": 117.69}, "sites": [["Zn", "4a", 0, 0.188, 0], ["Fe", "4a", 0.002, 0.495, 0.2713], ["P", "4a", 0.0026, 0.1402, 0.5211], ["O", "4a", 0.0026, 0.4178, 0.0199], ["O", "4a", 0.0228, 0.2494, 0.355], ["O", "4a", 0.1828, 0.0135, 0.6231], ["O", "4a", 0.3208, 0.4847, 0.9152], ["O", "4a", 0.4831, 0.2532, 0.1912]], "relaxed_in": "r²SCAN+U (U = 2.5 eV on Fe)", "starting_structure": "a calculated one from the Alexandria database"}, "values": {"refractive_index_at_long_wavelengths": 1.85, "electronic_permittivity": 3.42, "refractive_index_at_589_nm": 1.9, "refractive_index_at_589_nm_by_polarisation": {"perpendicular to the bc plane": 1.8, "along b": 1.89, "along c": 2.01}, "birefringence_at_long_wavelengths": 0.171, "birefringence_at_589_nm": 0.206, "abbe_number": 21, "onset_of_direct_absorption_at_1_per_μm_eV": 3.79, "onset_above_band_gap_eV": 0.19, "onset_of_direct_absorption_at_10_per_μm_eV": 3.91, "direct_absorption_at_589_nm_per_μm": 0, "efficiency_of_an_ideal_solar_cell_0.5_μm_thick_by_direct_absorption_percent": 0.5}, "ground_state": {"method": "r²SCAN+U", "program": "dft", "energy_above_hull_meV_per_atom": 38, "magnetic_order": "antiferromagnetic"}, "notes_on_the_results": {"notes": ["Every transition is moved up by 1.09 eV, which makes the least direct gap 3.62 eV, as in HSE06. That is also its band gap, to within 0.02 eV.", "The transition across r²SCAN+U's least direct gap is forbidden or nearly so: its Kane energy 2|p|²/m is under 0.01 eV. The first transition at that point whose mean Kane energy is 1 eV or more lies 1.66 eV higher.", "Some polarisation reaches 1 per μm at 3.67 eV, and at 3.95 eV all of them do, a spread of 0.28 eV. The first polarisation lies nearly perpendicular to the bc plane and the last along b, 90° apart.", "Up to 11 eV, the mean ε₂, smoothed, has peaks of 2.4 at 4.4 eV, 2.0 at 4.9 eV, 2.2 at 5.3 eV and 1.8 at 7.1 eV."]}, "run_times": {"this_property": ["HSE06 single point with band energies (32 atoms, 3×3×3 k-mesh, bands at 7 k-points, spin-polarised): 2.5 min on 16 vCPUs (AMD EPYC).", "r²SCAN+U single point with independent-particle optics, 2 runs (32 atoms, 120 k-points, spin-polarised): 77 s (1 k-point for the optics, 68 empty bands) and 34 min (105 empty bands) on 16 vCPUs (AMD EPYC).", "Together these used 10 vCPU-hours."]}}